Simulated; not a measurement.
{"formula": "Pd4Ge", "space_group": "P-1", "property": "Bader charges", "method": {"name": "r²SCAN, with Bader's analysis of the density", "program": "our DFT code", "known_error": "In our tests on over 100 crystals, our DFT code's and VASP's mean charges of an element differed by 0.01 e in the median, and by about 0.3 e at most, in perchlorates, where our DFT code's match a calculation with all the electrons."}, "notes": ["A Bader charge is not an oxidation state: in a salt it's usually smaller, and in an alloy it also counts how the atoms share the space.", "Our own script averages the atoms' charges, and gives any maximum of the density on a bond between two like atoms of a non-metal or metalloid to those atoms.", "Electrons between the atoms, as in an electride, count as an atom's unless the density has a maximum there."], "values": {"mean_charges_e": {"Pd": -0.14, "Ge": 0.58}, "mean_basin_volumes_Å3": {"Pd": 15.6, "Ge": 12.5}}, "structure": {"cell": {"a": 5.266, "b": 5.292, "c": 6.557, "alpha": 66.78, "beta": 78.36, "gamma": 62.85}, "sites": [["Pd", "2i", 0.0045, 0.1822, 0.0999], ["Pd", "2i", 0.1677, 0.4194, 0.3252], ["Pd", "2i", 0.2926, 0.787, 0.4976], ["Pd", "2i", 0.4762, 0.3026, 0.9208], ["Ge", "2i", 0.2926, 0.101, 0.7213]], "relaxed_in": "r²SCAN", "starting_structure": "a calculated one from the Alexandria database"}, "ground_state": {"method": "r²SCAN", "program": "our DFT code", "energy_above_hull_meV_per_atom": 26, "magnetic_order": "none"}, "run_times": {"this_property": ["Our DFT code, r²SCAN single point with Bader charges (10 atoms, 630 k-points): 37 s on 16 vCPUs (AMD EPYC)."]}}